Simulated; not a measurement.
{"formula": "Sc4BS3", "space_group": "Cmmm", "property": "surface energy and work function", "of": {"face": "(0 1 0)", "terminations": ["Sc, with 2 S at 0.19 Å beneath it as cut", "Sc2BS, with Sc at 2.39 Å beneath it as cut"]}, "method": {"name": "r²SCAN on a slab", "program": "dft", "known_error": "In our r²SCAN tests, work functions were 0.2 eV too low on average and up to 0.7 (37 faces of 16 crystals), and five elements' mean surface energies within 21% of measurement; compounds' are untested."}, "notes": ["The surface stress is rough: in our test on one face of a metal, it went from 0.8 to 1.9 N/m with the mesh and the thickness.", "The slab's two sides differ, so its energy and stress are their means, and any pair of numbers is in the order of the terminations.", "The slab is bare and stoichiometric. A learned potential (PET-OMat) chose its cut and starting positions, from which r²SCAN relaxed it, with its middle held. A reconstruction may have been missed, and no other thickness was tried."], "values": {"mean_surface_energy_J_per_m2": 0.91, "work_function_eV": [2.79, 3.61], "mean_tensile_surface_stress_averaged_over_directions_N_per_m": 1.7, "outer_atoms_move_out_from_slab_middle_A": [{"Sc": -0.38}, {"B": -0.13, "Sc": -0.03, "S": 0.04}]}, "structure": {"cell": {"a": 7.364, "b": 10.317, "c": 3.617}, "sites": [["Sc", "4g", 0.2754, 0, 0], ["Sc", "4j", 0, 0.2687, 0.5], ["B", "2c", 0.5, 0, 0.5], ["S", "2d", 0, 0, 0.5], ["S", "4e", 0.25, 0.25, 0]], "relaxed_in": "r²SCAN", "starting_structure": "a calculated one from the Alexandria database", "slab": {"atoms": 24, "thickness_A": 15.5, "surface_cell": {"a": 3.62, "b": 7.36, "gamma": 90.0}}}, "ground_state": {"method": "r²SCAN", "program": "dft", "energy_above_hull_meV_per_atom": 21, "magnetic_order": "none"}, "notes_on_the_results": {"notes": ["The cut breaks 15.0 Sc–Sc (3.42 Å), 11.3 Sc–S (2.59 to 2.77 Å) and 3.8 Sc–B (2.39 Å) bonds per nm², for the two new faces together."]}, "run_times": {"this_property": ["The learned potential PET-OMat, first guess at the structure, which DFT may not use (8 atoms): 12 s on 4 vCPUs (AMD EPYC).", "The learned potential PET-OMat, screening and relaxations of candidate slabs, 3 runs (at most 112 atoms): from 32 s (1 face) to 3.3 min (13 faces) on 16 vCPUs, summing to 4.5 min.", "r²SCAN relaxation in a fixed cell (32 atoms, 25 k-points, cell with vacuum, 4 steps): 53 s on 4 vCPUs (Intel Xeon 6975P-C).", "r²SCAN single point, 3 runs: from 34 s (8 atoms, 1,560 k-points) to 1.7 min (32 atoms, 64 k-points, cell with vacuum) on 4 vCPUs (Intel Xeon), summing to 3.1 min.", "r²SCAN relaxation in a fixed cell, 2 runs (cell with vacuum): 20 s (24 atoms, 50 k-points, 5 steps) and 92 s (48 atoms, 30 k-points, 4 steps) on 16 vCPUs.", "r²SCAN single point, 3 runs: from 19 s (24 atoms, 120 k-points, cell with vacuum) to 56 s (48 atoms, 72 k-points, cell with vacuum) on 16 vCPUs, summing to 1.7 min.", "Together these used 2.4 vCPU-hours.", "These runs were for 3 cuts of its faces together."]}}